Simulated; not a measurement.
{"material": "SrHfO₃/LaScO₃ on KNbO₃(001)", "family": "junctions of perovskite oxides", "design": {"substrate": "KNbO3", "face": "001", "first": "SrHfO3", "second": "LaScO3"}, "junction": "SrHfO₃/LaScO₃ on KNbO₃(001)", "structure": "perovskite", "substrate": "KNbO₃", "face": "(001)", "method": {"program": "dft", "version": "0.2.0 for most permittivities and relaxations of superlattices", "settings": "PAW at 520 eV. Each layer is relaxed in r²SCAN as a strained bulk crystal. Its band edges are those of a dielectric-dependent hybrid, which is PBE0 with its share of exact exchange set once to the inverse of the layer's electronic permittivity in r²SCAN. r²SCAN adds the shifts from a finer k-mesh and from spin–orbit coupling. The potentials at the atoms of an r²SCAN superlattice line up the two layers, whose middles are held while the interfaces relax, and the barriers are the mean of its two interfaces'."}, "check_against_measurements": {"summary": "The barrier for holes was compared with five measured junctions (Schafranek et al., 2011; Treske et al., 2015; Baniecki et al., 2017; Kim et al., 2019; Hoffmann et al., 2026), which are too few for a verdict. Two of the five are photoemission values that their authors think 0.3 and 0.4 eV too small, and two more junctions were left out since laboratories disagree. Its mean error was 0.58 eV in a value, more than the measured values' mean size of 0.34 eV, and 0.43 eV in a change between two junctions, which beats predicting no change (0.73 eV) only through one of the five. Two barriers calculated as 1.1 eV were measured as 0.16 and 0.30 eV, and one calculated as −0.54 eV as 0.15 eV. HSE06, which hadn't been chosen beforehand, did better on the same five, with 0.37 eV in a value and 0.16 eV in a change. The barrier for electrons did worse than predicting no change, with a mean error of 1.2 eV on six junctions, whose values were derived from valence offsets and gaps, or from tunnelling fits that their authors call underestimates (Kim et al., 2017 and 2019; Cho et al., 2021). Alloys and the gaps are unchecked.", "properties": {"barrier for holes": {"bar": "missed, with too few cases, an error in a change of 0.43 eV, against a bar of 0.35 and 0.73 for predicting no change, and an error in a value of 0.58 eV, against a bar of 0.17", "least_change_taken_as_resolved": "0.75 eV"}}, "failed": {"barrier for electrons": "an error in a change of 0.83 eV, against a bar of 0.13 and 0.27 for predicting no change"}}, "warnings": "An alloy is one small ordered cell, the interfaces are undoped, and the atoms don't vibrate. Whether a layer could be grown, or would relax its strain, separate or take another structure, is untested. Each bulk layer keeps a centre of inversion, so a ferroelectric is calculated unpolarised. The superlattice's free planes can polarise. In five junctions with a titanate, barring their moves in the plane changed the r²SCAN line-up by up to 0.05 eV. Relaxed in the DFT code's r²SCAN, eleven alloys' lattice constants lay from 0.1% below to 0.8% above the interpolated ones, so an alloy's strains can be out by that much. Two B cations in equal amounts are in rock-salt order, whose gap may be far from a random alloy's. The layers share an AO plane at one interface and a BO₂ plane at the other, and the barriers are the mean of the two. Those planes leave no charge even where the cations' valences differ, so any electron gas is left out.", "definitions": "The barrier for electrons is the second layer's conduction edge less the first's, and that for holes is the first's valence edge less the second's. Of the four methods, the last is the result, and the only one that the check against measurements speaks of. The substrate only sets the lattice in the plane. Strain is positive under tension, against a lattice that in an alloy is interpolated linearly between calculated ones.", "barriers_from_the_first_layer_into_the_second_eV": {"r²SCAN": {"electrons": 0.153, "holes": -0.365}, "HSE06": {"electrons": 0.467, "holes": -0.421}, "dielectric-dependent hybrid": {"electrons": 0.328, "holes": -0.587}, "that hybrid with spin–orbit coupling": {"electrons": 0.419, "holes": -0.54}}, "calculated_alignment": "staggered (type II)", "layers": [{"material": "SrHfO₃", "is_an_ordered_model_of_an_alloy": false, "strains_along_the_cell_vectors_in_the_plane_percent": [-2.21, -2.21], "principal_strains_in_the_plane_percent": [-2.21, -2.21], "strain_along_the_growth_percent": 2.28, "mean_bonds_A": {"Hf–O": 2.067}, "mean_B_O_B_angles_degrees": {"in the plane": 153.2, "across the plane": 175.6}, "electronic_permittivity_r2scan": 4.1, "share_of_exact_exchange": 0.244, "orbitals_of_the_edges_r2scan": {"valence": {"O 2p": 0.98, "Hf 5p": 0.008, "Hf 4f": 0.01}, "conduction": {"O 2p": 0.033, "Hf 5d": 0.961}}, "gap_eV": {"r²SCAN": 4.688, "HSE06": 5.766, "dielectric-dependent hybrid": 6.456, "that hybrid with spin–orbit coupling": 6.318}, "structure_before_relaxing_A": {"symbols": ["O", "O", "O", "O", "O", "O", "O", "O", "O", "O", "O", "O", "Hf", "Hf", "Hf", "Hf", "Sr", "Sr", "Sr", "Sr"], "cell": [[5.652, 0.0, 0.0], [0.0, 5.652, 0.0], [0.0, 0.0, 8.284571]], "positions": [[1.2717, 1.5543, -0.207118], [4.0977, 1.2717, 0.207118], [1.5543, 4.3803, -0.207118], [4.3803, 4.0977, 0.207118], [0.282595, 0.0, 2.071143], [2.543405, 2.826, 2.071143], [1.5543, 1.2717, 4.349404], [4.3803, 1.5543, 3.935167], [1.2717, 4.0977, 4.349404], [4.0977, 4.3803, 3.935167], [-0.282595, 0.0, 6.213429], [3.108595, 2.826, 6.213429], [0.0, 0.0, 0.0], [2.826, 2.826, 0.0], [0.0, 0.0, 4.142286], [2.826, 2.826, 4.142286], [2.826, 0.0, 2.071143], [0.0, 2.826, 2.071143], [2.826, 0.0, 6.213429], [0.0, 2.826, 6.213429]]}, "structure_after_relaxing_A": {"symbols": ["O", "O", "O", "O", "O", "O", "O", "O", "O", "O", "O", "O", "Hf", "Hf", "Hf", "Hf", "Sr", "Sr", "Sr", "Sr"], "cell": [[5.652, 0.0, 0.0], [0.0, 5.652, 0.0], [0.0, -0.012774, 8.3606]], "positions": [[1.078001, 1.73524, 8.310459], [3.904001, 1.077986, 0.050141], [1.747999, 4.56124, 8.310459], [4.573999, 3.903986, 0.050141], [0.08092, -0.003193, 2.09015], [2.74508, 2.822807, 2.09015], [1.747999, 1.071599, 4.230442], [4.573999, 1.741627, 4.130159], [1.078001, 3.897599, 4.230442], [3.904001, 4.567627, 4.130159], [5.57108, -0.00958, 6.27045], [2.90692, 2.81642, 6.27045], [0.0, 0.0, -0.0], [2.826, 2.826, 0.0], [0.0, -0.006387, 4.1803], [2.826, 2.819613, 4.1803], [2.808159, -0.003193, 2.09015], [0.017841, 2.822807, 2.09015], [2.843841, -0.00958, 6.27045], [-0.017841, 2.81642, 6.27045]]}}, {"material": "LaScO₃", "is_an_ordered_model_of_an_alloy": false, "strains_along_the_cell_vectors_in_the_plane_percent": [-1.41, -1.41], "principal_strains_in_the_plane_percent": [-1.41, -1.41], "strain_along_the_growth_percent": 1.09, "mean_bonds_A": {"Sc–O": 2.091}, "mean_B_O_B_angles_degrees": {"in the plane": 148.7, "across the plane": 149.5}, "electronic_permittivity_r2scan": 4.65, "share_of_exact_exchange": 0.215, "orbitals_of_the_edges_r2scan": {"valence": {"O 2p": 0.959, "La 5p": 0.011, "La 5d": 0.019, "La 4f": 0.006}, "conduction": {"O 2p": 0.025, "Sc 3d": 0.631, "La 5d": 0.106, "La 4f": 0.237}}, "gap_eV": {"r²SCAN": 4.476, "HSE06": 5.811, "dielectric-dependent hybrid": 6.198, "that hybrid with spin–orbit coupling": 6.197}, "structure_before_relaxing_A": {"symbols": ["O", "O", "O", "O", "O", "O", "O", "O", "O", "O", "O", "O", "Sc", "Sc", "Sc", "Sc", "La", "La", "La", "La"], "cell": [[5.652, 0.0, 0.0], [0.0, 5.652, 0.0], [0.0, 0.0, 8.176511]], "positions": [[1.2717, 1.5543, -0.20443], [4.0977, 1.2717, 0.20443], [1.5543, 4.3803, -0.20443], [4.3803, 4.0977, 0.20443], [0.282576, 0.0, 2.044128], [2.543424, 2.826, 2.044128], [1.2717, 1.5543, 4.292686], [4.0977, 1.2717, 3.883826], [1.5543, 4.3803, 4.292686], [4.3803, 4.0977, 3.883826], [-0.282576, 0.0, 6.132384], [3.108576, 2.826, 6.132384], [0.0, 0.0, 0.0], [2.826, 2.826, 0.0], [0.0, 0.0, 4.088256], [2.826, 2.826, 4.088256], [2.826, 0.0, 2.044128], [0.0, 2.826, 2.044128], [2.826, 0.0, 6.132384], [0.0, 2.826, 6.132384]]}, "structure_after_relaxing_A": {"symbols": ["O", "O", "O", "O", "O", "O", "O", "O", "O", "O", "O", "O", "Sc", "Sc", "Sc", "Sc", "La", "La", "La", "La"], "cell": [[5.652, 0.0, 0.0], [0.0, 5.652, 0.0], [0.0, 0.0, 8.195259]], "positions": [[1.158103, 1.67205, 7.769536], [3.984103, 1.15395, 0.425723], [1.667897, 4.49805, 7.769536], [4.493897, 3.97995, 0.425723], [0.537649, 0.154077, 2.048815], [2.288351, 2.980077, 2.048815], [1.158103, 1.67205, 4.523353], [3.984103, 1.15395, 3.671907], [1.667897, 4.49805, 4.523353], [4.493897, 3.97995, 3.671907], [5.114351, -0.154077, 6.146444], [3.363649, 2.671923, 6.146444], [-0.0, 0.0, -0.0], [2.826, 2.826, -0.0], [0.0, 0.0, 4.09763], [2.826, 2.826, 4.09763], [2.88535, -0.21777, 2.048815], [-0.05935, 2.60823, 2.048815], [2.76665, 0.21777, 6.146444], [0.05935, 3.04377, 6.146444]]}}], "superlattice": {"thicknesses_A": {"LaScO₃": 22.5, "SrHfO₃": 27.2}, "atoms_held": [1, 3, 6, 8, 11, 14, 17, 20, 23, 26, 29, 31, 34, 36, 39, 42, 45, 48, 51, 53, 56, 59, 63, 66, 70, 73, 76, 79, 82, 85, 89, 92, 95, 98, 102, 105, 108, 111, 115, 118], "structure_before_relaxing_A": {"symbols": ["O", "O", "O", "O", "O", "O", "O", "O", "O", "O", "O", "O", "O", "O", "O", "O", "O", "O", "O", "O", "O", "O", "O", "O", "O", "O", "O", "O", "O", "O", "O", "O", "O", "Sc", "Sc", "Sc", "Sc", "Sc", "Sc", "Sc", "Sc", "Sc", "Sc", "Sc", "La", "La", "La", "La", "La", "La", "La", "La", "La", "La", "La", "O", "O", "O", "O", "O", "O", "O", "O", "O", "O", "O", "O", "O", "O", "O", "O", "O", "O", "O", "O", "O", "O", "O", "O", "O", "O", "O", "O", "O", "O", "O", "O", "O", "O", "O", "O", "O", "O", "O", "Hf", "Hf", "Hf", "Hf", "Hf", "Hf", "Hf", "Hf", "Hf", "Hf", "Hf", "Hf", "Hf", "Sr", "Sr", "Sr", "Sr", "Sr", "Sr", "Sr", "Sr", "Sr", "Sr", "Sr", "Sr", "Sr"], "cell": [[5.652, 0.0, 0.0], [0.0, 5.652, 0.0], [0.0, -0.041516, 49.708912]], "positions": [[1.158103, 1.630534, 49.283189], [1.158103, 1.67205, 7.769536], [1.158103, 1.67205, 15.964795], [3.984103, 1.15395, 8.620982], [3.984103, 1.15395, 16.816241], [1.667897, 4.456534, 49.283189], [1.667897, 4.49805, 7.769536], [1.667897, 4.49805, 15.964795], [4.493897, 3.97995, 8.620982], [4.493897, 3.97995, 16.816241], [0.537649, 0.154077, 2.048815], [0.537649, 0.154077, 10.244074], [0.537649, 0.154077, 18.439333], [2.288351, 2.980077, 2.048815], [2.288351, 2.980077, 10.244074], [2.288351, 2.980077, 18.439333], [1.158103, 1.67205, 4.523353], [1.158103, 1.67205, 12.718612], [1.158103, 1.67205, 20.913871], [3.984103, 1.15395, 3.671907], [3.984103, 1.15395, 11.867166], [3.984103, 1.15395, 20.062425], [1.667897, 4.49805, 4.523353], [1.667897, 4.49805, 12.718612], [1.667897, 4.49805, 20.913871], [4.493897, 3.97995, 3.671907], [4.493897, 3.97995, 11.867166], [4.493897, 3.97995, 20.062425], [5.114351, 5.497923, 6.146444], [5.114351, 5.497923, 14.341703], [3.363649, 2.671923, 6.146444], [3.363649, 2.671923, 14.341703], [3.363649, 2.671923, 22.536962], [-0.0, -0.0, -0.0], [-0.0, -0.0, 8.195259], [-0.0, -0.0, 16.390518], [2.826, 2.826, 8.195259], [2.826, 2.826, 16.390518], [-0.0, -0.0, 4.09763], [-0.0, -0.0, 12.292889], [-0.0, -0.0, 20.488148], [2.826, 2.826, 4.09763], [2.826, 2.826, 12.292889], [2.826, 2.826, 20.488148], [2.88535, 5.43423, 2.048815], [2.88535, 5.43423, 10.244074], [2.88535, 5.43423, 18.439333], [5.59265, 2.60823, 2.048815], [5.59265, 2.60823, 10.244074], [5.59265, 2.60823, 18.439333], [2.76665, 0.21777, 6.146444], [2.76665, 0.21777, 14.341703], [0.05935, 3.04377, 6.146444], [0.05935, 3.04377, 14.341703], [0.05935, 3.04377, 22.536962], [1.078001, 1.74482, 24.576971], [1.078001, 1.732046, 32.937571], [1.078001, 1.719272, 41.298171], [3.904001, 1.074792, 24.677253], [3.904001, 1.062018, 33.037853], [3.904001, 1.049244, 41.398453], [3.904001, 1.077986, 0.050141], [1.747999, 4.57082, 24.576971], [1.747999, 4.558046, 32.937571], [1.747999, 4.545272, 41.298171], [4.573999, 3.900792, 24.677253], [4.573999, 3.888018, 33.037853], [4.573999, 3.875244, 41.398453], [4.573999, 3.903986, 0.050141], [0.08092, -0.006387, 26.717262], [0.08092, -0.019161, 35.077862], [0.08092, -0.031935, 43.438462], [2.74508, 2.819613, 26.717262], [2.74508, 2.806839, 35.077862], [2.74508, 2.794065, 43.438462], [1.747999, 1.068405, 28.857554], [1.747999, 1.055631, 37.218154], [1.747999, 1.042857, 45.578754], [4.573999, 1.738433, 28.757271], [4.573999, 1.725659, 37.117871], [4.573999, 1.712885, 45.478471], [1.078001, 3.894405, 28.857554], [1.078001, 3.881631, 37.218154], [1.078001, 3.868857, 45.578754], [3.904001, 4.564433, 28.757271], [3.904001, 4.551659, 37.117871], [3.904001, 4.538885, 45.478471], [5.57108, 0.0, 22.536962], [5.57108, -0.012774, 30.897562], [5.57108, -0.025548, 39.258162], [5.57108, -0.038322, 47.618762], [2.90692, 2.813226, 30.897562], [2.90692, 2.800452, 39.258162], [2.90692, 2.787678, 47.618762], [-0.0, -0.003194, 24.627112], [-0.0, -0.015968, 32.987712], [-0.0, -0.028742, 41.348312], [2.826, 2.822806, 24.627112], [2.826, 2.810032, 32.987712], [2.826, 2.797258, 41.348312], [2.826, 2.826, -0.0], [-0.0, -0.009581, 28.807412], [-0.0, -0.022355, 37.168012], [-0.0, -0.035129, 45.528612], [2.826, 2.816419, 28.807412], [2.826, 2.803645, 37.168012], [2.826, 2.790871, 45.528612], [2.808159, -0.006387, 26.717262], [2.808159, -0.019161, 35.077862], [2.808159, -0.031935, 43.438462], [0.017841, 2.819613, 26.717262], [0.017841, 2.806839, 35.077862], [0.017841, 2.794065, 43.438462], [2.843841, 0.0, 22.536962], [2.843841, -0.012774, 30.897562], [2.843841, -0.025548, 39.258162], [2.843841, -0.038322, 47.618762], [5.634159, 2.813226, 30.897562], [5.634159, 2.800452, 39.258162], [5.634159, 2.787678, 47.618762]]}, "structure_after_relaxing_A": {"symbols": ["O", "O", "O", "O", "O", "O", "O", "O", "O", "O", "O", "O", "O", "O", "O", "O", "O", "O", "O", "O", "O", "O", "O", "O", "O", "O", "O", "O", "O", "O", "O", "O", "O", "Sc", "Sc", "Sc", "Sc", "Sc", "Sc", "Sc", "Sc", "Sc", "Sc", "Sc", "La", "La", "La", "La", "La", "La", "La", "La", "La", "La", "La", "O", "O", "O", "O", "O", "O", "O", "O", "O", "O", "O", "O", "O", "O", "O", "O", "O", "O", "O", "O", "O", "O", "O", "O", "O", "O", "O", "O", "O", "O", "O", "O", "O", "O", "O", "O", "O", "O", "O", "Hf", "Hf", "Hf", "Hf", "Hf", "Hf", "Hf", "Hf", "Hf", "Hf", "Hf", "Hf", "Hf", "Sr", "Sr", "Sr", "Sr", "Sr", "Sr", "Sr", "Sr", "Sr", "Sr", "Sr", "Sr", "Sr"], "cell": [[5.652, 0.0, 0.0], [0.0, 5.652, 0.0], [0.0, -0.041516, 49.708912]], "positions": [[1.081103, 1.715129, 49.492959], [1.158103, 1.67205, 7.769536], [1.156762, 1.673201, 15.96352], [3.984103, 1.15395, 8.620982], [3.980783, 1.153352, 16.822823], [1.766067, 4.533682, 49.502233], [1.667897, 4.49805, 7.769536], [1.665908, 4.49921, 15.964935], [4.493897, 3.97995, 8.620982], [4.491928, 3.983419, 16.830123], [0.502232, 0.144396, 2.061539], [0.537649, 0.154077, 10.244074], [0.529957, 0.157106, 18.441304], [2.338846, 2.946154, 2.040753], [2.288351, 2.980077, 10.244074], [2.297406, 2.971942, 18.437224], [1.159736, 1.673312, 4.51552], [1.158103, 1.67205, 12.718612], [1.109941, 1.703003, 20.873625], [3.983533, 1.15666, 3.673854], [3.984103, 1.15395, 11.867166], [3.979636, 1.159848, 20.080583], [1.671531, 4.498159, 4.508124], [1.667897, 4.49805, 12.718612], [1.607701, 4.447565, 20.861186], [4.492463, 3.977484, 3.671393], [4.493897, 3.97995, 11.867166], [4.479411, 3.978899, 20.128562], [5.112683, 5.494825, 6.147844], [5.114351, 5.497923, 14.341703], [3.364896, 2.671837, 6.147279], [3.363649, 2.671923, 14.341703], [3.288576, 2.748207, 22.586456], [0.039812, -0.022175, -0.034575], [0.0, 0.0, 8.195259], [-0.002796, 0.003599, 16.393845], [2.826, 2.826, 8.195259], [2.825454, 2.827011, 16.39445], [-0.008981, -0.003401, 4.095587], [0.0, 0.0, 12.292889], [0.012971, 0.005575, 20.484643], [2.838382, 2.826711, 4.110882], [2.826, 2.826, 12.292889], [2.79372, 2.820341, 20.484268], [2.861077, 5.446084, 2.043244], [2.88535, 5.43423, 10.244074], [2.880638, 5.438582, 18.454719], [5.598984, 2.593048, 2.038679], [5.59265, 2.60823, 10.244074], [5.587961, 2.617092, 18.461358], [2.765249, 0.215095, 6.14536], [2.76665, 0.21777, 14.341703], [0.062536, 3.042107, 6.145075], [0.05935, 3.04377, 14.341703], [0.031689, 3.053025, 22.457295], [1.109553, 1.735632, 24.319035], [1.078001, 1.732046, 32.937571], [1.075986, 1.723825, 41.279791], [3.923084, 1.115559, 24.882584], [3.904001, 1.062018, 33.037853], [3.909105, 1.057953, 41.41013], [3.976577, 1.171886, 0.371827], [1.676667, 4.516983, 24.379523], [1.747999, 4.558046, 32.937571], [1.74933, 4.548115, 41.281655], [4.557836, 3.937876, 24.855965], [4.573999, 3.888018, 33.037853], [4.566222, 3.883905, 41.41236], [4.484033, 3.97477, 0.374839], [0.24765, 0.035608, 26.713311], [0.08092, -0.019161, 35.077862], [0.139307, -0.041942, 43.438479], [2.587264, 2.842301, 26.711835], [2.74508, 2.806839, 35.077862], [2.687064, 2.777588, 43.437209], [1.757094, 1.06, 28.920321], [1.747999, 1.055631, 37.218154], [1.721158, 1.081806, 45.648084], [4.54993, 1.706634, 28.699358], [4.573999, 1.725659, 37.117871], [4.575067, 1.721195, 45.402661], [1.07975, 3.889537, 28.912634], [1.078001, 3.881631, 37.218154], [1.114396, 3.904852, 45.643452], [3.940458, 4.52734, 28.689175], [3.904001, 4.551659, 37.117871], [3.904578, 4.540432, 45.395026], [5.263154, -0.127318, 22.592055], [5.534715, -0.000717, 30.89295], [5.57108, -0.025548, 39.258162], [5.394227, -0.068638, 47.603384], [2.945021, 2.831683, 30.892957], [2.90692, 2.800452, 39.258162], [3.084691, 2.764287, 47.620092], [-0.031244, 0.037371, 24.617402], [0.0, -0.015968, 32.987712], [0.002983, -0.023488, 41.356024], [2.85995, 2.851523, 24.617441], [2.826, 2.810032, 32.987712], [2.822379, 2.801592, 41.346751], [2.781338, 2.811958, -0.038407], [0.017028, -0.015265, 28.801892], [0.0, -0.022355, 37.168012], [-0.013369, -0.024786, 45.548909], [2.815353, 2.806413, 28.801815], [2.826, 2.803645, 37.168012], [2.840371, 2.799714, 45.51515], [2.800403, -0.030229, 26.743321], [2.808159, -0.019161, 35.077862], [2.791589, -0.009825, 43.433169], [0.026446, 2.808347, 26.739852], [0.017841, 2.806839, 35.077862], [0.032319, 2.818021, 43.433874], [2.781834, 0.184528, 22.487872], [2.861801, -0.034382, 30.903936], [2.843841, -0.025548, 39.258162], [2.852673, -0.025483, 47.590869], [5.621167, 2.796725, 30.902291], [5.634159, 2.800452, 39.258162], [5.630897, 2.80853, 47.590004]]}}, "run_times": ["r²SCAN relaxation of a strained layer in the DFT code, 4 runs (20 atoms): 36 to 55 s each on 16 vCPUs (AMD EPYC, Intel Xeon).", "r²SCAN bands and permittivity of a strained layer in the DFT code, 2 runs (20 atoms): 100 to 158 s each on 16 vCPUs (AMD EPYC, Intel Xeon).", "r²SCAN, HSE06, dielectric-dependent hybrid and spin–orbit levels of a strained layer in the DFT code, 2 runs (20 atoms): 153 to 157 s each on 16 vCPUs (AMD EPYC).", "r²SCAN relaxation of the superlattice (120 atoms): 325 s on 16 vCPUs (AMD EPYC)."]}